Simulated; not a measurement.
{"formula": "YInO3", "space_group": "P6_3cm", "property": "relaxed structure and ground state", "method": {"name": "r²SCAN", "program": "dft", "in_general": "The crystal is relaxed with density functional theory in a plane-wave PAW code, using r²SCAN, a meta-GGA functional, with spin. DFT starts from a learned potential's guess (PET-MAD or PET-OMat) where that lies near the starting structure, and from the starting structure too where the guess goes far. A few collinear magnetic orders are tried wherever a moment survives, and the relaxation keeps the starting symmetry unless such an order lowers it. All this is at 0 K, for perfectly ordered crystals, without zero-point energy, spin–orbit coupling, a Hubbard U or long-range dispersion forces."}, "values": {"volume_Å3_per_atom": 14.01, "density_g_per_cm3": 5.97, "formation_energy_eV_per_atom": -2.857, "cohesive_energy_eV_per_atom": 5.87, "band_gap_eV": 2.64, "least_direct_gap_eV": 2.86, "magnetic_order": "none"}, "structure": {"cell": {"a": 6.288, "c": 12.27}, "sites": [["Y", "2a", 0, 0, 0], ["Y", "4b", "1/3", "2/3", 0.0356], ["In", "6c", 0.3334, 0, 0.2702], ["O", "2a", 0, 0, 0.3022], ["O", "4b", "1/3", "2/3", 0.2422], ["O", "6c", 0.3059, 0, 0.0991], ["O", "6c", 0.3622, 0, 0.4397]], "relaxed_in": "r²SCAN", "starting_structure": "a measured one from the Crystallography Open Database", "before_relaxation": {"space_group": "P6_3cm", "cell": {"a": 6.26, "c": 12.249}, "sites": [["Y", "2a", 0, 0, 0], ["Y", "4b", "1/3", "2/3", 0.0312], ["In", "6c", 0.334, 0, 0.2664], ["O", "2a", 0, 0, 0.2803], ["O", "4b", "1/3", "2/3", 0.2344], ["O", "6c", 0.309, 0, 0.0966], ["O", "6c", 0.3679, 0, 0.4361]]}}, "measured": ["Measured at an unlisted temperature: a = 6.260 Å and c = 12.249 Å (Pistorius and Kruger, Journal of Inorganic and Nuclear Chemistry 38, 1471, 1976; COD 4031663). The relaxed volume is 1.1% larger. In the measured cell, the relaxed fractional coordinates put every atom within 0.21 Å of its measured place."], "notes_on_the_results": {"notes": ["Relaxed YInO₃: space group P6_3cm, 30 atoms in the primitive cell, 14.01 Å³ per atom, 5.97 g/cm³", "Neighbours: Y1 and Y2 have 7 O at 2.28 to 2.53 Å. In has 5 O at 2.09 to 2.13 Å [InO₅ trigonal bipyramid]. O1 and O2 have 3 In at 2.12 to 2.13 Å and 1 Y at 2.43 to 2.53 Å. O3 and O4 have 1 In at 2.09 to 2.11 Å and 3 Y at 2.28 to 2.40 Å. The shortest Y–In distance is 3.51 Å, In–In 3.63 Å and Y–Y 3.63 Å.", "DFT ends in this structure both from the starting structure and from a learned potential's guess.", "Formation energy: −2.857 eV per atom, from hcp Y (space group P6_3/mmc, ferromagnetic in r²SCAN, unlike the real metal; the moments lower it by about 40 meV per atom), tetragonal In (space group I4/mmm) and O₂ molecules.", "Magnetism: no moments survive from a start with parallel spins.", "Band gap (r²SCAN): 2.64 eV, indirect, from a point near k = (0.38, 0, 0) to Γ. The least direct gap is 2.86 eV, at Γ. Here k is in the reciprocal axes of the conventional cell."]}, "run_times": {"this_calculation": ["r²SCAN single point, 3 runs (30 atoms): from 16 s (32 k-points, spin-polarised) to 53 s (108 k-points) on 4 vCPUs, summing to 85 s.", "r²SCAN relaxation, 2 runs (30 atoms, 32 k-points, 5 steps): 6 to 7 s each on 16 vCPUs (AMD EPYC).", "r²SCAN single point with band energies (30 atoms, 32 k-points, bands at 40 k-points): 26 s on 16 vCPUs (Intel Xeon).", "r²SCAN single point with band energies (30 atoms, 32 k-points, bands at 13 k-points): 50 s on 4 vCPUs (Intel Xeon).", "Together these used 19 vCPU-minutes."]}}